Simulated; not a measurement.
{"formula": "NaSrTaS4", "space_group": "P2_1/m", "property": "relaxed structure and formation energy", "method": {"name": "r²SCAN+rVV10", "program": "dft"}, "notes": ["A learned potential took the relaxation's first steps, and DFT finished it. No distortion of lower symmetry was looked for, except any that an order of spins or orbitals brings, so the crystal may be unstable against one.", "The values with spin–orbit coupling rest on a further run, with no atom moved. All the others leave it out.", "The hull is built from a list of measured and predicted phases of these elements, in the same method. Most of those were relaxed by a learned potential and then loosely by DFT, which in a few left the potential's cell as it was.", "In our tests the cohesive energies of 22 transition metals missed by 0.4 eV per atom on average, and a compound carries its elements' errors in proportion.", "A label such as S1 counts that element's sites, in the structure's order.", "Our list of phases has no other structure of this formula, so none was compared.", "The gap in r²SCAN+rVV10 is typically 20 to 30% too narrow, by our tests."], "structure": {"cell": {"a": 6.746, "b": 6.8, "c": 8.117, "beta": 108.02}, "sites": [["Na", "2e", 0.2165, 0.25, 0.049], ["Sr", "2e", 0.256, 0.25, 0.5612], ["Ta", "2e", 0.7624, 0.25, 0.1876], ["S", "2e", 0.5677, 0.25, 0.3721], ["S", "2e", 0.5778, 0.25, 0.905], ["S", "4f", 0.0098, 0.0056, 0.7462]], "relaxed_in": "r²SCAN+rVV10", "before_relaxation": {"source": "a calculated one from the Alexandria database", "space_group": "P2_1/m", "cell": {"a": 6.865, "b": 6.963, "c": 8.231, "beta": 108.46}, "sites": [["Na", "2e", 0.2114, 0.25, 0.0444], ["Sr", "2e", 0.2552, 0.25, 0.5613], ["Ta", "2e", 0.7565, 0.25, 0.19], ["S", "2e", 0.5582, 0.25, 0.3672], ["S", "2e", 0.5763, 0.25, 0.9081], ["S", "4f", 0.0183, 0.0026, 0.7427]]}}, "values": {"formation_energy_eV_per_atom": -1.578, "energy_above_hull_meV_per_atom": 24, "cohesive_energy_eV_per_atom": 4.97, "band_gap_eV": 2.56, "gap_is_direct": false, "least_direct_gap_eV": 2.61, "density_g_per_cm3": 3.94, "volume_Å3_per_atom": 25.29, "magnetic_order": "none", "formation_energy_with_spin_orbit_eV_per_atom": -1.576, "band_gap_with_spin_orbit_eV": 2.55, "least_direct_gap_with_spin_orbit_eV": 2.61, "dimensions_of_bonding": 3, "is_polar": false, "nearest_neighbours_Å": {"Ta–S": 2.25, "Na–S": 2.94, "Sr–S": 2.96}, "neighbours": {"Na": "6 S (3 at 2.94, 1 at 3.01 and 2 at 3.11 Å) [NaS₆ trigonal prism; 2 more S at 3.65 Å]", "Sr": "8 S (6 at 2.96 to 3.11 and 2 at 3.59 Å)", "Ta": "4 S (1 at 2.25, 2 at 2.27 and 1 at 2.28 Å) [TaS₄ tetrahedron, angles 100 to 115°]", "S1": "1 Ta at 2.28 Å, 1 Na at 2.94 Å and 3 Sr (1 at 2.96 and 2 at 3.59 Å)", "S2": "1 Ta at 2.25 Å, 1 Sr at 2.96 Å and 1 Na at 3.01 Å", "S3": "1 Ta at 2.27 Å, 2 Na at 2.94 and 3.11 Å and 2 Sr at 3.05 and 3.11 Å"}, "shortest_distances_of_other_pairs_Å": {"Na–Ta": 3.5, "Sr–Ta": 3.75}, "lowest_mixture_of_other_formulas": [{"formula": "Sr17Ta10S42", "space_group": "P1", "share_of_atoms": 0.58, "formation_energy_eV_per_atom": -1.81, "structure_is_from": "the Materials Project"}, {"formula": "Na3TaS4", "space_group": "Fdd2", "share_of_atoms": 0.336, "formation_energy_eV_per_atom": -1.339, "structure_is_from": "the Materials Project"}, {"formula": "NaTaS3", "space_group": "R-3", "share_of_atoms": 0.084, "formation_energy_eV_per_atom": -1.219, "structure_is_from": "our own calculations"}], "energy_above_that_mixture_meV_per_atom": 24}, "notes_on_the_results": {"notes": ["Through its 6 S, Na shares faces with 2 Sr, edges with 2 Na and 2 Ta, and corners with 6 Sr and 2 Ta. Through its 8 S, Sr shares faces with 2 Na, edges with 4 Sr and 3 Ta, and corners with 6 Na, 2 Sr and 2 Ta. Through its 4 S, Ta shares edges with 2 Na and 3 Sr, and corners with 2 Na and 2 Sr.", "The formation energy is relative to bcc Na, fcc Sr (ferromagnetic in r²SCAN+rVV10, unlike the real metal; the moments lower that metal by about 8 meV per Sr atom), bcc Ta and orthorhombic S₈.", "No moments survive from a start with parallel spins.", "The band gap is indirect, from a point near k = (0.49, 0, −0.31) to Γ. The least direct gap lies at Γ. Here k is in the reciprocal axes of the conventional cell."], "on_the_method": {"known_error": "On compounds with a large volume per atom in our tests, it missed measured formation enthalpies by 0.06 eV per atom and volumes by 1.7% on average. Its competing phases and elements may have used any of our builds. Put on one zero, their energies agreed within 0.13 meV per atom in nine of ten, but about one magnetic run in fifty ended in another state."}}, "run_times": {"relaxation_and_ground_state": ["The learned potential PET-MAD, first guess at the structure, which DFT may not use (14 atoms): 15 s on 4 vCPUs (AMD EPYC).", "r²SCAN+rVV10 single point, 2 runs (14 atoms): 8 s (3×3×3 k-mesh) and 19 s (24 k-points, spin-polarised) on 4 vCPUs (Intel Xeon).", "r²SCAN+rVV10 single point (14 atoms, 120 k-points): 5 s on 16 vCPUs (AMD EPYC).", "r²SCAN+rVV10 relaxation (14 atoms, 24 k-points, 7 steps): 15 s on 16 vCPUs (Intel Xeon).", "r²SCAN+rVV10 single point with band energies, 2 runs (14 atoms, 24 k-points): 6 s (bands at 22 k-points) and 18 s (bands at 85 k-points) on 16 vCPUs.", "r²SCAN+rVV10 single point with band energies, 2 runs (14 atoms, 24 k-points): 13 s (bands at 10 k-points) and 18 s (bands at 20 k-points) on 4 vCPUs (Intel Xeon).", "r²SCAN+rVV10+SOC single point with band energies (14 atoms, 3×3×3 k-mesh, bands at 12 k-points): 23 s on 16 vCPUs (Intel Xeon).", "Together these used 23 vCPU-minutes."]}}